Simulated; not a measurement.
{"formula": "BaMnPF", "space_group": "P4/nmm", "property": "lattice thermal conductivity", "of": {"temperature_K": 600}, "method": {"name": "the phonons' Boltzmann equation with three-phonon, four-phonon and isotope scattering but none by spins, and wave-like tunnelling between branches, on forces from r²SCAN", "program": "The DFT code, phono3py 4.13 and FourPhonon 1.3, with our own scripts for the force constants", "known_error": "In our test of r²SCAN near 300 K on 44 crystals that are bonded in three dimensions, it lay typically 13% above single crystals' measured values and 50% above polycrystals', and one in ten was off by a factor of 2. None of those was a metal or a magnet, or held hydrogen."}, "notes": ["The conductivity is a mean over directions, for the perfect lattice as it is at 0 K, whether or not that survives to this temperature.", "The force constants were fitted to the forces in 90 randomly displaced supercells, with Born charges found by perturbation theory with PBEsol+U, on the crystal as relaxed in that, with a U of 3.9 eV on Mn.", "The forces are those of the antiferromagnetic state that was calculated, at 0 K. Heat that the spins carry is left out, and so is their scattering of phonons. That scattering would lower the lattice's part, above all where the spins are disordered. In our test at 300 K, MnF₂, MnO and MnTe, and NiO and Fe₂O₃ with a U, came out at 0.7 to 1.4 times their measured conductivities, but Cr₂O₃ at 3.4 times.", "The strongest bonds set the cubic forces' share, which says little of a loosely held atom.", "The carriers' medians are weighted by the heat that each mode carries, and that of the free path needn't be the product of the other two. These medians follow whichever modes still carry the heat, so more scattering can raise them.", "Branches are counted from the lowest at each wavevector.", "The phonons' mesh has 1,183 wavevectors, and a listed mode's share of the heat is that of all its equivalent wavevectors together. The modes nearest Γ also stand for the longer waves that the mesh misses, so their shares, and those of the lowest frequencies, depend on the mesh.", "Tunnelling between branches is in the conductivity, and is left out of the shares of the heat and of the medians.", "The grains' walls are taken to scatter every phonon. The values by axis within one grain have the bulk crystal's tunnelling.", "The heat capacity and the diffusivity too are the vibrations' alone.", "Wavevectors q are in the reciprocal axes of the conventional cell.", "The remaining notes are on the crystal's structure and ground state.", "r²SCAN can choose the wrong magnetic order, or give one to a crystal that really has none."], "caution": "The crystal's structure or ground state is in some doubt; see the notes after the results.", "values": {"conductivity_W_per_m_K": 3.4, "conductivity_by_axis_W_per_m_K": {"a": 4.0, "b": 4.0, "c": 2.2}, "isotopically_pure_conductivity_W_per_m_K": 3.4, "conductivity_in_100_nm_grains_W_per_m_K": 2.4, "conductivity_by_axis_within_one_100_nm_grain_W_per_m_K": {"a": 3.0, "b": 3.0, "c": 1.3}, "frequency_below_which_heat_is_carried_in_100_nm_grains_cm-1": {"50%": 68, "90%": 172}, "percent_of_heat_by_the_lowest_three_branches_in_100_nm_grains": 57, "lattice_thermal_diffusivity_mm2_per_s": 1.7, "isochoric_heat_capacity_MJ_per_m3_K": 1.97, "heat_carriers": {"median_free_path_nm": 20, "median_speed_km_per_s": 2.2, "median_lifetime_ps": 8.6, "percent_of_heat_capacity_that_carries_half_the_heat": 1.3}, "frequency_below_which_heat_is_carried_cm-1": {"50%": 51, "90%": 145}, "percent_of_heat_by_frequency_cm-1": {"0 to 25": 16, "25 to 50": 32, "50 to 75": 19, "75 to 100": 10, "100 to 125": 9, "125 to 150": 3, "150 to 175": 3, "175 to 200": 1, "200 to 225": 1, "over 225": 4}, "percent_of_heat_by_branch": {"1": 24, "2": 19, "3": 26, "4": 4, "5": 6, "6": 4, "7 to 24": 18}, "modes_that_carry_the_most_heat": [{"branch": 3, "at": "q = (1/13, 0, 0)", "equivalent_wavevectors": 4, "frequency_cm-1": 30, "speed_km_per_s": 4.6, "lifetime_ps": 66, "percent_of_heat": 7.2}, {"branch": 1, "at": "q = (1/13, 0, 1/7)", "equivalent_wavevectors": 8, "frequency_cm-1": 20, "speed_km_per_s": 2.4, "lifetime_ps": 93, "percent_of_heat": 4.4}, {"branch": 3, "at": "q = (0, 0, 1/7)", "equivalent_wavevectors": 2, "frequency_cm-1": 22, "speed_km_per_s": 4.3, "lifetime_ps": 100, "percent_of_heat": 3.5}, {"branch": 2, "at": "q = (1/13, 1/13, 0)", "equivalent_wavevectors": 4, "frequency_cm-1": 26, "speed_km_per_s": 2.8, "lifetime_ps": 77, "percent_of_heat": 2.7}, {"branch": 1, "at": "q = (1/13, 0, 0)", "equivalent_wavevectors": 4, "frequency_cm-1": 16, "speed_km_per_s": 2.5, "lifetime_ps": 75, "percent_of_heat": 2.5}, {"branch": 3, "at": "q = (1/13, 0, 1/7)", "equivalent_wavevectors": 8, "frequency_cm-1": 37, "speed_km_per_s": 4.4, "lifetime_ps": 14, "percent_of_heat": 2.2}, {"branch": 2, "at": "q = (1/13, 0, 1/7)", "equivalent_wavevectors": 8, "frequency_cm-1": 21, "speed_km_per_s": 2.5, "lifetime_ps": 34, "percent_of_heat": 1.8}, {"branch": 2, "at": "q = (1/13, 1/13, 1/7)", "equivalent_wavevectors": 8, "frequency_cm-1": 30, "speed_km_per_s": 2.7, "lifetime_ps": 31, "percent_of_heat": 1.7}], "heat_capacity_weighted_anharmonic_linewidth_percent_of_frequency": 2.7, "cubic_forces_at_classical_thermal_displacements_percent_of_harmonic": 29, "four_phonon_percent_of_heat_carrying_phonons_scattering": 11, "tunnelling_percent_of_conductivity": 4}, "structure": {"origin_choice": 2, "cell": {"a": 4.166, "c": 9.523}, "sites": [["Ba", "2c", 0.25, 0.25, 0.3329], ["Mn", "2a", 0.75, 0.25, 0], ["P", "2c", 0.25, 0.25, 0.8593], ["F", "2b", 0.75, 0.25, 0.5]], "relaxed_in": "r²SCAN", "starting_structure": "a measured one from the Crystallography Open Database"}, "ground_state": {"method": "r²SCAN", "program": "dft", "energy_above_hull_meV_per_atom": 0, "magnetic_order": "antiferromagnetic"}, "notes_on_the_results": {"notes": ["The conductivity would be 15% higher without four-phonon scattering, and 3% lower in the relaxation-time approximation.", "Our own correction for the longest sound waves, which phono3py's mesh samples poorly, gives 12% of the conductivity.", "Tunnelling isn't calculated again for the mean values without four-phonon scattering, with one isotope of each element and in grains, but is held at 0.14 W/(m K).", "By the fitted force constants, the lowest optical mode at Γ is 76 cm⁻¹, moving the atoms mostly perpendicular to c, with 46% of its kinetic energy on Mn, 31% on Ba and 19% on P; and the lowest mode of the waves that double the cell, at Z, is 43 cm⁻¹, moving the atoms mostly perpendicular to c, with 89% of its kinetic energy on Ba and 11% on F.", "A separate calculation of its harmonic spectrum, by frozen waves, found no imaginary mode at its own wavevectors.", "The remaining notes are on the crystal's structure and ground state.", "Without a U, the gap in r²SCAN of a compound with moments on an open d shell can be several times too narrow."]}, "run_times": {"this_property": ["Drawing of randomly displaced supercells: 1 s on 4 vCPUs (AMD EPYC).", "r²SCAN single point, 94 runs (spin-polarised): from 10 s (24 atoms, 12 k-points) to 36 s (40 atoms, 3×3×3 k-mesh) on 16 vCPUs, summing to 27 min.", "PBEsol+U single point, 2 runs (8 atoms, spin-polarised): 10 s (64 k-points) and 24 s (256 k-points) on 4 vCPUs (AMD EPYC).", "PBEsol+U relaxation (8 atoms, 64 k-points, spin-polarised, 6 steps): 26 s on 4 vCPUs (AMD EPYC).", "PBEsol+U single point with band energies, 2 runs (8 atoms, 256 k-points, spin-polarised): 21 s (bands at 3 k-points) and 38 s (bands at 58 k-points) on 4 vCPUs (AMD EPYC).", "PBEsol+U DFPT permittivity and Born charges with their ground state (8 atoms, 128 k-points, 128-point k-mesh for the field's response in a reduced basis, 576-point k-mesh for the sum of the electric susceptibility, spin-polarised): 1.8 min on 16 vCPUs (AMD EPYC).", "phono3py and FourPhonon, phonon Boltzmann transport with three-phonon scattering and randomly sampled four-phonon processes, after a fit of force constants to given forces (8 atoms, 1,183 three-phonon q-points): 2.6 min on 16 vCPUs (AMD EPYC).", "Together these used 8.4 vCPU-hours."]}}